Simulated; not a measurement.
{"formula": "Sr2Ti3O8", "space_group": "C2/m", "property": "point defect", "of": {"defect": "N on O's site", "site": ["O", "4i", 0.0947, 0, 0.3994]}, "method": {"name": "r²SCAN supercell at one k-point, searched from several starting structures in PBEsol, relaxed in VASP, given its energies by single points in our DFT code, corrected for its size, and set against HSE06's band edges", "program": "VASP 6.6.1 for the supercells' structures, with our DFT code for their energies, our DFT code for the band edges and the permittivity, and pydefect 0.10.1 for the correction", "known_error": "Twenty-four acceptors' levels were 0.26 eV from measured ones on average, and mostly too deep; formation energies were 0.5 eV off for Schottky and Frenkel pairs, nearly all in halides, and a like calculation of neutral oxygen vacancies was 0.8 eV off. All those tests but the oxygen vacancies' had VASP's energies for the supercells, and not our DFT code's. The cells weren't relaxed again in our DFT code, which would usually change the energies only slightly. A capture's relaxation and emission peak are more sensitive to that."}, "notes": ["Its structure at a charge of +1 isn't described here, and may differ by bonds that are broken or made. No charge more positive than +3 was calculated, though it may reach one, so a level may be missing, and the formation energy too high. Only the nearest neighbours are listed, so longer bonds may be left out. In such a compound of Ti, HSE06's gap may be too wide as well as too narrow, and the levels' depths err with it. The edges' error also passes into the formation energies of charged states, and of those with a shallow or localised carrier.", "The remaining notes are on the crystal's structure and ground state.", "In a wide-gap oxide of Ti, V, Nb, Ta, Mo or W, the gap in r²SCAN is typically 0 to 15% below the measured edge of absorption, by our tests."], "caution": "Some of these results are doubtful; see the notes after them.", "structure": {"cell": {"a": 11.724, "b": 6.137, "c": 5.12, "beta": 110.07}, "sites": [["Sr", "4i", 0.2758, 0, 0.832], ["Ti", "2a", 0, 0, 0], ["Ti", "4h", 0, 0.2652, 0.5], ["O", "4i", 0.0947, 0, 0.3994], ["O", "4i", 0.3988, 0, 0.5316], ["O", "8j", 0.0961, 0.2176, 0.8861]], "relaxed_in": "r²SCAN", "starting_structure": "a calculated one, made by putting other elements into a structure from the Materials Project or the Crystallography Open Database and relaxing it with the learned potential PET-OMat"}, "values": {"host_band_gap_eV": 4.49, "stable_charges": null, "transition_levels": [{"charges": "+3/+2", "above_valence_band_eV": null, "below_conduction_band_eV": null}, {"charges": "+2/+1", "above_valence_band_eV": null, "below_conduction_band_eV": null}, {"charges": "+1/-1", "above_valence_band_eV": null, "below_conduction_band_eV": null}], "formation_energy_with_fermi_level_at_valence_band_top_eV": {"+3": null, "+2": null, "+1": null, "0": 2.84, "-1": 4.32}, "formation_energy_with_fermi_level_in_mid_gap_eV": 2.07, "growth_for_these_energies": {"favours_the_defect": "most", "chemical_potentials_from_elements_at_0_K_eV": {"N": -1.03, "O": -3.56}, "in_equilibrium_with": ["the phases into which the crystal would decompose, in its place", "N₂ gas at 1000 K and 1 bar", "solid SrTiO₃ from the Materials Project", "solid TiN from the Materials Project"]}, "unpaired_electrons": {"+3": null, "+2": null, "+1": 0, "-1": 0}, "capture_of_a_carrier": {"charge_before": 0, "captures": "electron", "zero_phonon_line_eV": 3.01, "relaxation_energy_eV": 1.3, "mean_phonon_energy_meV": 63, "huang_rhys_factor": null, "classical_barrier_to_nonradiative_capture_eV": null, "emission_peak_if_radiative_eV": 1.72, "emission_width_at_300_K_eV": 0.74}}, "ground_state": {"method": "r²SCAN", "program": "our DFT code", "energy_above_hull_meV_per_atom": 46, "magnetic_order": "none"}, "notes_on_the_results": {"notes": ["Charges from +3 to −1 were calculated, in a supercell of 65 atoms whose images lie 9.5 Å apart. There, at one mean-value k-point, away from Γ, VASP relaxed 16 defect structures with PBEsol, and then, with r²SCAN, the best at each charge that the defect held. A relaxation stops, often at its first step in the second functional, once it is predicted to gain under 4 meV more in the first or 8 meV in the second, and that gain is counted. One that runs out of steps may have up to 50 meV left. The size correction (after Kumagai and Oba) uses a static permittivity of 11 to 181 by axis. Of three sites it is on the one that is lowest at a charge of −1, by 0.04 and 0.40 eV in PBEsol. Its other charges were started only there, and on another site its levels may differ.", "Aligned by the mean electrostatic potential, HSE06's valence-band top lies 0.70 eV below r²SCAN's, and its conduction-band bottom 0.58 eV above r²SCAN's, whose gap is 3.22 eV with the supercell's settings. Unless it is said below, a deep level stays put while those edges move, so its depth changes by that edge's shift.", "The formation energies and levels are from single points in our DFT code with r²SCAN, at the same k-point, on the structures that VASP relaxed: the perfect cell's and the defect's at charges of +3, +2, +1, 0 and −1. The elements' energies are our DFT code's too, as the chemical potentials are. The structures, the spins, the orbitals that decide which states count and the relaxation that follows a capture are VASP's. So are r²SCAN's own gap and band edges above, and the energy by which the perfect crystal traps a carrier, which therefore compares only roughly with the energies here.", "At a charge of −1, it has 3 Ti at 1.93 to 2.00 Å and 1 Sr at 2.53 Å, where O had 3 Ti at 1.96 to 2.13 Å and 1 Sr at 2.49 Å. At a charge of +2, with one unpaired electron and 60% of the atoms' spin on one N, it has 1 O at 1.39 Å and 2 Ti at 2.00 to 2.04 Å, where O had 3 Ti at 1.96 to 2.13 Å and 1 Sr at 2.49 Å (of which 1 Sr is now 3.04 Å away and 1 Ti is now 2.90 Å away), and lies 0.9 Å off the site. At a charge of +3, it has 2 O at 1.46 Å and 2 Ti at 1.94 to 2.18 Å, where O had 3 Ti at 1.96 to 2.13 Å and 1 Sr at 2.49 Å (of which 1 Sr is now 3.24 Å away and 1 Ti is now 2.51 Å away), and lies 1.3 Å off the site.", "These energies put the crystal 46 meV per atom above its competing phases of other formulas, so it is taken as level with them, which narrows the chemical potentials' range or fixes them.", "At a charge of 0 the defect can capture an electron from the conduction-band bottom, which frees 3.01 eV. The atoms then move, by 2.1 amu^½ Å in mass-weighted distance, and give 1.30 eV to phonons, so the emission peaks at 1.72 eV. Of that relaxation, 0.43 eV is the correction for the cell's size, mostly for the ions' polarisation beyond it. The motion and its forces are only those within the cell. By the forces that set off that motion, the phonons' mean energy is 63 meV. That makes the band 0.67 eV wide at half its height in the cold, and 0.74 eV at 300 K. The classical barrier to capture and the Huang–Rhys factor are too sensitive to the small forces that were left on the initial structure to be given. Any error in HSE06's gap passes into these energies. This capture is at the level (0/−1), 1.48 eV above the valence-band top and 3.01 eV below the conduction-band bottom. That isn't among the levels above, since the state at a charge of 0 misses being stable by 0.38 eV where it comes nearest. In that state, with one unpaired electron and 62% of the atoms' spin on one N, it has 3 Ti at 2.07 to 2.09 Å and 1 Sr at 2.57 Å, where O had 3 Ti at 1.96 to 2.13 Å and 1 Sr at 2.49 Å. Stiff modes rule the phonons' mean energy, so a Huang–Rhys factor made from it would be a lower bound. The electron is taken from its band's edge, though by this method it first traps itself in this crystal, by 0.63 eV, which would lower the zero-phonon line by as much. In our tests in GaN, this method's emission peaks were 0.15 to 0.9 eV too low.", "The closed shell at a charge of +1 came out unstable beside a stable open one, from whose structure it wasn't started. So a lower form or spin of it may have been missed, and its energy and levels aren't settled.", "These numbers aren't settled, and are only for information. With the Fermi level at the valence-band top, the formation energy came out at 0.90 eV at a charge of +1.", "N₂ and O₂ are taken as no richer than at 1000 K and 1 bar, and all else is at 0 K. With the Fermi level near enough to the valence-band top, or less than 0.18 eV below the conduction-band bottom, its energy is below zero, so it would form until it had pushed the Fermi level back.", "With two or more holes, this defect may have a lower structure than the search found, since the atoms around it can then bond or move in more ways than were tried. So the values that this is likeliest to change aren't given, and the others are for the structures that were found."]}, "run_times": {"this_property": ["Our DFT code, r²SCAN single point, 7 runs: from 4 s (13 atoms, 60 k-points) to 1.8 min (65 atoms, 1 k-point, spin-polarised) on 4 vCPUs, summing to 6.9 min.", "Our DFT code, HSE06 single point with band energies (13 atoms, 30 k-points, bands at 10 k-points): 75 s on 16 vCPUs (AMD EPYC).", "Our DFT code, r²SCAN single point with band energies (13 atoms, 135 k-points, bands at 4 k-points): 9 s on 4 vCPUs (AMD EPYC).", "Our DFT code, r²SCAN DFPT Γ-point phonons, permittivity and Born charges with their ground state (13 atoms, 60 k-points, further k-points of its own for the field's response): 26 s on 16 vCPUs (AMD EPYC).", "Our DFT code, r²SCAN DFPT Γ-point phonons with their ground state (13 atoms, 216 k-points): 36 s on 16 vCPUs (AMD EPYC).", "pydefect, finite-size charge corrections, 19 runs: 2 to 4 s each on 4 vCPUs, summing to 51 s.", "Its runs, timed or not, include those on the perfect crystal, and any on an element, but not those behind its hull of competing phases."]}}